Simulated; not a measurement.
{"series": "Ions by the loss of SiMe3 from Te(SiMe3)X, in the gas", "what_changes": "the ligand X", "about": "These values are gathered from the members' own records, and the series may have further members that aren't given here. A pair of members is compared in the methods that have both. The methods disagree on it if two put it in opposite orders, each by more than any stated margin, and it's otherwise too close to tell if one is within that margin. Signs are counted likewise. A percentage is null where the mean size is within the margin. Agreement between methods doesn't show that they're right.", "quantities": [{"quantity": "the threshold at 0 K of dissociative attachment, with the electron on what is lost, in eV", "methods_and_checks": ["A threshold is the least energy that an electron has to bring for the parts at rest, with no barrier or resonance calculated, and a negative one means that the step gives out energy. Single points in PySCF, in a triple-zeta basis with diffuse functions (quadruple zeta for CCSD(T)), on ωB97X-D3(BJ) structures, with a shared spin–orbit shift and, unless the value is vertical, zero-point energy. A member may never have been made. Each ion has the lowest form that any start reached. Other isomers weren't searched for, and may lie lower. Thresholds of attachment aren't checked against measurements."], "members": [{"member": "e⁻ + TeH(SiMe3) → TeH + SiMe3⁻ (X = H)", "ωB97M-V": 2.02, "PBE0-D3(BJ)": 2.18, "r²SCAN-D4": 2.1, "B2GP-PLYP-D3(BJ)": 2.15, "CCSD(T)": 1.97}, {"member": "e⁻ + Te(SiMe3)2 → Te(SiMe3) + SiMe3⁻ (X = SiMe3, trimethylsilyl)", "ωB97M-V": 2.06, "PBE0-D3(BJ)": 2.21, "r²SCAN-D4": 2.11, "B2GP-PLYP-D3(BJ)": 2.22, "CCSD(T)": 2.04}, {"member": "e⁻ + Te(SiMe3)F → TeF + SiMe3⁻ (X = F)", "ωB97M-V": 1.95, "PBE0-D3(BJ)": 2.1, "r²SCAN-D4": 2.03, "B2GP-PLYP-D3(BJ)": 2.07, "CCSD(T)": 1.9}, {"member": "e⁻ + Te(SiMe3)Cl → TeCl + SiMe3⁻ (X = Cl)", "ωB97M-V": 1.98, "PBE0-D3(BJ)": 2.12, "r²SCAN-D4": 2.03, "B2GP-PLYP-D3(BJ)": 2.12, "CCSD(T)": 1.93}], "agreement": {"margin": 0.05, "all methods": {"on_each_member's_sign": {"agree": 4, "disagree": 0}, "on_each_pair's_order": {"agree": 3, "disagree": 0, "too_close_to_tell": 3}}, "PBE0-D3(BJ) against ωB97M-V": {"on_each_member's_sign": {"agree": 4, "disagree": 0}, "on_each_pair's_order": {"agree": 3, "disagree": 0, "too_close_to_tell": 3}, "mean_difference": 0.15, "mean_absolute_difference_as_percent_of_the_mean_size": 7.5, "mean_absolute_difference_in_changes_between_members_as_percent_of_their_mean_size": 16.2}, "r²SCAN-D4 against ωB97M-V": {"on_each_member's_sign": {"agree": 4, "disagree": 0}, "on_each_pair's_order": {"agree": 3, "disagree": 0, "too_close_to_tell": 3}, "mean_difference": 0.065, "mean_absolute_difference_as_percent_of_the_mean_size": 3.2, "mean_absolute_difference_in_changes_between_members_as_percent_of_their_mean_size": 32.4}, "B2GP-PLYP-D3(BJ) against ωB97M-V": {"on_each_member's_sign": {"agree": 4, "disagree": 0}, "on_each_pair's_order": {"agree": 3, "disagree": 0, "too_close_to_tell": 3}, "mean_difference": 0.138, "mean_absolute_difference_as_percent_of_the_mean_size": 6.9, "mean_absolute_difference_in_changes_between_members_as_percent_of_their_mean_size": 35.1}, "CCSD(T) against ωB97M-V": {"on_each_member's_sign": {"agree": 4, "disagree": 0}, "on_each_pair's_order": {"agree": 3, "disagree": 0, "too_close_to_tell": 3}, "mean_difference": -0.0425, "mean_absolute_difference_as_percent_of_the_mean_size": 2.1, "mean_absolute_difference_in_changes_between_members_as_percent_of_their_mean_size": 24.3}}}, {"quantity": "the threshold at 0 K of dissociative ionisation, in eV", "methods_and_checks": ["A threshold is the least energy that an electron has to bring for the parts at rest, with no barrier or resonance calculated, and a negative one means that the step gives out energy. Single points in PySCF, in a triple-zeta basis with diffuse functions (quadruple zeta for CCSD(T)), on ωB97X-D3(BJ) structures, with a shared spin–orbit shift and, unless the value is vertical, zero-point energy. A member may never have been made. Each ion has the lowest form that any start reached. Other isomers weren't searched for, and may lie lower. The check that follows covers only the members that are marked as within it. On 16 measured thresholds of dissociative ionisation (of halomethanes, three hydrides and three carbonyls), ωB97M-V is off by a mean of 0.25 eV (2.1%), which passes the limit of 3% that was set beforehand, as do its trends."], "members": [{"member": "e⁻ + TeH(SiMe3) → TeH⁺ + SiMe3 + 2 e⁻ (X = H)", "ωB97M-V": 12.01, "PBE0-D3(BJ)": 11.95, "r²SCAN-D4": 11.84, "B2GP-PLYP-D3(BJ)": 11.91, "CCSD(T)": 11.88}, {"member": "e⁻ + Te(SiMe3)2 → Te(SiMe3)⁺ + SiMe3 + 2 e⁻ (X = SiMe3, trimethylsilyl)", "ωB97M-V": 10.91, "PBE0-D3(BJ)": 10.81, "r²SCAN-D4": 10.67, "B2GP-PLYP-D3(BJ)": 10.87, "CCSD(T)": 10.9}, {"member": "e⁻ + Te(SiMe3)F → TeF⁺ + SiMe3 + 2 e⁻ (X = F)", "ωB97M-V": 12.06, "PBE0-D3(BJ)": 11.97, "r²SCAN-D4": 11.82, "B2GP-PLYP-D3(BJ)": 11.95, "CCSD(T)": 11.93}, {"member": "e⁻ + Te(SiMe3)Cl → TeCl⁺ + SiMe3 + 2 e⁻ (X = Cl)", "ωB97M-V": 11.79, "PBE0-D3(BJ)": 11.67, "r²SCAN-D4": 11.49, "B2GP-PLYP-D3(BJ)": 11.7, "CCSD(T)": 11.69}], "agreement": {"margin": 0.05, "all methods": {"on_each_member's_sign": {"agree": 4, "disagree": 0}, "on_each_pair's_order": {"agree": 5, "disagree": 0, "too_close_to_tell": 1}}, "PBE0-D3(BJ) against ωB97M-V": {"on_each_member's_sign": {"agree": 4, "disagree": 0}, "on_each_pair's_order": {"agree": 5, "disagree": 0, "too_close_to_tell": 1}, "mean_difference": -0.0925, "mean_absolute_difference_as_percent_of_the_mean_size": 0.8, "mean_absolute_difference_in_changes_between_members_as_percent_of_their_mean_size": 5.2}, "r²SCAN-D4 against ωB97M-V": {"on_each_member's_sign": {"agree": 4, "disagree": 0}, "on_each_pair's_order": {"agree": 5, "disagree": 0, "too_close_to_tell": 1}, "mean_difference": -0.237, "mean_absolute_difference_as_percent_of_the_mean_size": 2.0, "mean_absolute_difference_in_changes_between_members_as_percent_of_their_mean_size": 10.6}, "B2GP-PLYP-D3(BJ) against ωB97M-V": {"on_each_member's_sign": {"agree": 4, "disagree": 0}, "on_each_pair's_order": {"agree": 5, "disagree": 0, "too_close_to_tell": 1}, "mean_difference": -0.085, "mean_absolute_difference_as_percent_of_the_mean_size": 0.7, "mean_absolute_difference_in_changes_between_members_as_percent_of_their_mean_size": 6.0}, "CCSD(T) against ωB97M-V": {"on_each_member's_sign": {"agree": 4, "disagree": 0}, "on_each_pair's_order": {"agree": 5, "disagree": 0, "too_close_to_tell": 1}, "mean_difference": -0.0925, "mean_absolute_difference_as_percent_of_the_mean_size": 0.8, "mean_absolute_difference_in_changes_between_members_as_percent_of_their_mean_size": 10.6}}}, {"quantity": "the threshold at 0 K of dissociative attachment, with the electron on what remains, in eV", "methods_and_checks": ["A threshold is the least energy that an electron has to bring for the parts at rest, with no barrier or resonance calculated, and a negative one means that the step gives out energy. Single points in PySCF, in a triple-zeta basis with diffuse functions (quadruple zeta for CCSD(T)), on ωB97X-D3(BJ) structures, with a shared spin–orbit shift and, unless the value is vertical, zero-point energy. A member may never have been made. Each ion has the lowest form that any start reached. Other isomers weren't searched for, and may lie lower. Thresholds of attachment aren't checked against measurements."], "members": [{"member": "e⁻ + TeH(SiMe3) → TeH⁻ + SiMe3 (X = H)", "ωB97M-V": 0.97, "PBE0-D3(BJ)": 0.91, "r²SCAN-D4": 0.79, "B2GP-PLYP-D3(BJ)": 0.99, "CCSD(T)": 0.88}, {"member": "e⁻ + Te(SiMe3)2 → Te(SiMe3)⁻ + SiMe3 (X = SiMe3, trimethylsilyl)", "ωB97M-V": 0.85, "PBE0-D3(BJ)": 0.81, "r²SCAN-D4": 0.64, "B2GP-PLYP-D3(BJ)": 0.86, "CCSD(T)": 0.72}, {"member": "e⁻ + Te(SiMe3)F → TeF⁻ + SiMe3 (X = F)", "ωB97M-V": 0.76, "PBE0-D3(BJ)": 0.72, "r²SCAN-D4": 0.65, "B2GP-PLYP-D3(BJ)": 0.77, "CCSD(T)": 0.68}, {"member": "e⁻ + Te(SiMe3)Cl → TeCl⁻ + SiMe3 (X = Cl)", "ωB97M-V": 0.6, "PBE0-D3(BJ)": 0.57, "r²SCAN-D4": 0.47, "B2GP-PLYP-D3(BJ)": 0.62, "CCSD(T)": 0.52}], "agreement": {"margin": 0.05, "all methods": {"on_each_member's_sign": {"agree": 4, "disagree": 0}, "on_each_pair's_order": {"agree": 5, "disagree": 0, "too_close_to_tell": 1}}, "PBE0-D3(BJ) against ωB97M-V": {"on_each_member's_sign": {"agree": 4, "disagree": 0}, "on_each_pair's_order": {"agree": 6, "disagree": 0}, "mean_difference": -0.0425, "mean_absolute_difference_as_percent_of_the_mean_size": 5.3, "mean_absolute_difference_in_changes_between_members_as_percent_of_their_mean_size": 7.5}, "r²SCAN-D4 against ωB97M-V": {"on_each_member's_sign": {"agree": 4, "disagree": 0}, "on_each_pair's_order": {"agree": 5, "disagree": 0, "too_close_to_tell": 1}, "mean_difference": -0.157, "mean_absolute_difference_as_percent_of_the_mean_size": 19.8, "mean_absolute_difference_in_changes_between_members_as_percent_of_their_mean_size": 29.2}, "B2GP-PLYP-D3(BJ) against ωB97M-V": {"on_each_member's_sign": {"agree": 4, "disagree": 0}, "on_each_pair's_order": {"agree": 6, "disagree": 0}, "mean_difference": 0.015, "mean_absolute_difference_as_percent_of_the_mean_size": 1.9, "mean_absolute_difference_in_changes_between_members_as_percent_of_their_mean_size": 3.3}, "CCSD(T) against ωB97M-V": {"on_each_member's_sign": {"agree": 4, "disagree": 0}, "on_each_pair's_order": {"agree": 5, "disagree": 0, "too_close_to_tell": 1}, "mean_difference": -0.095, "mean_absolute_difference_as_percent_of_the_mean_size": 11.9, "mean_absolute_difference_in_changes_between_members_as_percent_of_their_mean_size": 13.3}}}]}